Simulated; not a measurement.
{"formula": "Zr2Si", "space_group": "I4/mcm", "property": "relaxed structure and formation energy", "method": {"name": "r²SCAN", "program": "dft", "known_error": "On alloys and other crystals with few anions or none in our tests, it missed measured formation enthalpies by 0.05 eV per atom and volumes by 1.5% on average."}, "notes": ["A learned potential took the relaxation's first steps, and DFT finished it. No distortion of lower symmetry was looked for, except any that an order of spins or orbitals brings, so the crystal may be unstable against one.", "The hull is built from a list of measured and predicted phases of these elements, in the same method. Most of those were relaxed by a learned potential and then loosely by DFT, which in a few left the potential's cell as it was.", "In our tests the cohesive energies of 22 transition metals missed by 0.4 eV per atom on average, and a compound carries its elements' errors in proportion.", "The states at the Fermi level are averaged over about 0.1 eV.", "The formation energy is relative to ω-Zr (lower in r²SCAN than its usual form) and diamond Si.", "Our list of phases has no other structure of this formula, so none was compared."], "values": {"formation_energy_eV_per_atom": -0.827, "energy_above_hull_meV_per_atom": 0, "cohesive_energy_eV_per_atom": 6.18, "band_gap_eV": 0.0, "states_at_fermi_level_per_eV_per_atom": 0.44, "unenhanced_sommerfeld_coefficient_mJ_per_K2_per_mol_of_atoms": 1.04, "density_g_per_cm3": 6.01, "volume_Å3_per_atom": 19.4, "magnetic_order": "none", "dimensions_of_bonding": 3, "is_polar": false, "nearest_neighbours_Å": {"Si–Si": 2.65, "Zr–Si": 2.83}, "neighbours": {"Zr": "4 Si at 2.83 Å and 11 Zr at 2.95 to 3.53 Å", "Si": "2 Si at 2.65 Å and 8 Zr at 2.83 Å"}, "lowest_mixture_of_other_formulas": [{"formula": "Zr3Si2", "space_group": "P4/mbm", "share_of_atoms": 0.556, "formation_energy_eV_per_atom": -0.928, "structure_is_from": "the Materials Project"}, {"formula": "Zr3Si", "space_group": "P4_2/n", "share_of_atoms": 0.444, "formation_energy_eV_per_atom": -0.596, "structure_is_from": "the Materials Project"}], "energy_above_that_mixture_meV_per_atom": -46}, "measured": ["Measured at an unlisted temperature: a = 6.612 Å and c = 5.294 Å (Pietrokowsky, Acta Crystallographica 7, 435, 1954; COD 2310931). The relaxed volume is 0.6% larger. In the measured cell, the relaxed fractional coordinates put every atom within 0.02 Å of its measured place.", "Measured: band gap 0 eV (tetragonal, metallic, no gap).", "Measured: density 5.8 g/cm³.", "Measured: density 5.96 g/cm³ (C16 tetragonal).", "Measured: density 5.99 g/cm³ (tetragonal, theoretical density).", "Measured: formation enthalpy -210 kJ/mol, or -0.724 eV/atom (298 K).", "Measured: formation enthalpy -50 kcal/mol (CuAl2 type, 298 K).", "Measured: formation enthalpy -210 kJ/mol (298 K).", "Measured: volume 19.29 Å³/atom (diffraction).", "Measured: volume 19.39 Å³/atom (diffraction)."], "structure": {"cell": {"a": 6.628, "c": 5.298}, "sites": [["Zr", "8h", 0.1576, 0.6576, 0], ["Si", "4a", 0, 0, 0.25]], "relaxed_in": "r²SCAN", "before_relaxation": {"source": "a measured one from the Crystallography Open Database", "space_group": "I4/mcm", "cell": {"a": 6.612, "c": 5.294}, "sites": [["Zr", "8h", 0.156, 0.656, 0], ["Si", "4a", 0, 0, 0.25]]}}, "notes_on_the_results": {"notes": ["The relaxed crystal is itself among the listed phases, one from the Materials Project, and the Materials Project or the COD lists a sample in its space group.", "No lower state came from starting with parallel spins."]}, "run_times": {"relaxation_and_ground_state": ["r²SCAN single point, 5 runs (6 atoms): from 3 s (7×7×7 k-mesh, light settings) to 13 s (7×7×7 k-mesh, spin-polarised, light settings) on 4 vCPUs (AMD EPYC), summing to 38 s.", "r²SCAN relaxation (6 atoms, 7×7×7 k-mesh, 6 steps): 18 s on 4 vCPUs (AMD EPYC).", "r²SCAN relaxation (6 atoms, 768 k-points, 5 steps): 8 s on 16 vCPUs (AMD EPYC).", "r²SCAN single point with band energies (6 atoms, 360 k-points, bands at 216 k-points): 17 s on 4 vCPUs (Intel Xeon).", "Together these used 7.0 vCPU-minutes."]}}